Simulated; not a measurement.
{"subject": "InAs with B on 1.56% of the In sites (2.8×10²⁰ cm⁻³)", "series": ["Dopants on 1.56% of the In sites of InAs (2.8×10²⁰ cm⁻³)", "B on In in InAs"], "host": {"name": "InAs", "space_group": "F-43m", "conventional_vectors_ang": {"a": [6.082, 0.0, 0.0], "b": [0.0, 6.082, 0.0], "c": [0.0, 0.0, 6.082]}, "about": "Its lattice was relaxed beforehand in our DFT code, with r²SCAN+rVV10.", "conduction_edge_at": "Γ", "valence_edge_at": "Γ"}, "cell": {"about": "One neutral dopant in a periodic cell with the undoped lattice, so the dopants form an ordered array, all of them substitutional, with no pairs, clusters or compensating defects. It doesn't show whether so much can be dissolved, or how much of it would be active in a real sample. In particular, one neutral dopant can't form a negative DX centre by taking another's electron.", "formula": "In63As64B", "nearest_dopants_apart_ang": 17.2, "vectors_ang": [[0.0, 12.165, 12.165], [12.165, 0.0, 12.165], [12.165, 12.165, 0.0]]}, "structure": {"method": "r²SCAN in VASP 6.6.1 (our patched build), on a k-mesh of 3×3×3, through Γ, with our own optimiser. PBEsol first relaxed 6 starts with no symmetry in a cell of 64 atoms: the dopant on its site, with its neighbours moved out or in, with a bond broken in either of two ways, and shaken. r²SCAN then relaxed the lowest few there, each with the symmetry that it nearly had, and the best once more with no symmetry and a bond stretched. The lowest, and up to three others that might be lower at this concentration, were then relaxed in this cell. A form with less symmetry is taken only if it's lower by about 0.03 eV. In r²SCAN, a dopant whose valence differs from the replaced atom's began with a moment, and unless one is given lost it, or was lower without it. A hybrid's own relaxation, which wasn't run, might trap a carrier that this leaves free.", "site": "In site, beside 4 As", "point_group": "-43m", "keeps_the_site's_symmetry": true, "dopant's_move_ang": 0.0, "bonds_ang": ["As 2.190", "As 2.190", "As 2.190", "As 2.190"], "the_replaced_atom's_bonds_ang": ["As 2.634", "As 2.634", "As 2.634", "As 2.634"], "atoms_near_the_dopant_ang": ["B 0.000 0.000 0.000", "As 1.265 -1.265 -1.265", "As -1.265 1.265 -1.265", "As 1.265 1.265 1.265", "As -1.265 -1.265 1.265", "In 2.950 2.950 -0.008", "In -2.950 -2.950 -0.008", "In 2.950 -0.008 2.950", "In 0.008 -2.950 2.950", "In -2.950 -0.008 -2.950", "In 0.008 2.950 -2.950", "In -0.008 2.950 2.950", "In -2.950 0.008 2.950", "In -2.950 2.950 0.008", "In -0.008 -2.950 -2.950", "In 2.950 0.008 -2.950", "In 2.950 -2.950 0.008"]}, "lattice_strain": {"method": "r²SCAN in VASP 6.6.1 (our patched build): the doped cell's stress, less the undoped cell's and corrected for the plane waves' cutoff and the forces left on its atoms, over the host's stiffness. This is the strain that would free the cell, to first order, averaged over the dopant's orientations. It includes the free carriers' own effect. The bands below are at the undoped lattice, and the gap's further change is the undoped host's under this strain, in r²SCAN.", "known_error": "Against measured lattices, for 17 dopants in Si, Ge, diamond, GaAs, GaSb and two oxides, the median error in the strain over the dopants' density was 0.25 Å³, or 9%, with every sign right, which passed our check. In those oxides, Nb's in SrTiO₃ was 1% too large, and Sn's in In₂O₃ 37% too small. It has no layered host.", "mean_linear_strain_percent": -0.328, "linear_strain_over_the_dopants'_density_ang3": -11.82, "gap's_further_change_eV": 0.054}, "bands": {"method": "Each method is a self-consistent run in VASP 6.6.1 (our patched build) on the structure above, with a Gaussian smearing of 0.08 eV and no spin–orbit coupling. Our own script unfolds its orbitals by projecting them on the host's Bloch states. A doped cell's band edge is where most of the weight of the host's edge state has gone, so the dopant's own states may lie in the gap beyond it. Where the dopant splits degenerate states, an edge or valley is the mean of those that fold onto one k-point of the cell. Changes are from the same cell with no dopant, and an edge's own shift is against the mean potential at the cores of the host's atoms beyond the dopant's neighbours. A share on an atom is that of the weight within all the atoms' spheres. Carriers count as free where over half of their orbital (or 35%, if that gives a whole number of them) lies on the host's few states nearest the edge, or nearly all on its nearest dozen, and the edge itself holds some. Two filled orbitals that share one such state evenly count as one. The plane waves reach 330 eV, with the PAW files As_GW, B_GW and In_d_GW. The array folds host states near the conduction edge onto each other, and the dopant's self-consistent potential mixes them. The scattering potential is the root-mean-square matrix element between those that first become nearly level, about 1.25 eV from the edge and 0.45 Å⁻¹ apart, times the cell's volume. Where a second band is nearly level at the same wavevector, the mean includes the element with it too, which may be zero by symmetry. In the Born approximation the rate of scattering between them goes as its square. It isn't a mobility, and says nothing of scattering between other states. It's left out where the dopant mixes them strongly with further levels.", "known_error": "For 11 isovalent dopants in tetrahedral hosts and In₂O₃, HSE06's change of gap, with the lattice free, always had the measured sign, and a median error of 0.02 eV, or 18% (15 to 34% in the meta-GGAs). It missed our check on the differences between one host's dopants. In our tests on F in ZnO and Al in Si, a cutoff of 620 eV with finer grids moved the meta-GGAs' change of gap, Fermi level and mass by at most 1%. For Al in 54 atoms of Si, a finer k-mesh moved HSE06's by 3%, 1% and under 1%. The array's shape matters. For 147 dopants in two shapes of cell, scaled to one concentration, r²SCAN's change of gap differed by a median of 0.012 eV (28% of it), and for one in ten by over 0.04 eV, or more than its own size. ", "r²SCAN, a meta-GGA": {"k_mesh": "3×3×3, through Γ", "spin": "It was run without spin.", "outcome": "It gives no free carriers.", "gap_change_eV": -0.062, "conduction_edge": {"shift_eV": -0.065, "weight_kept_percent": 97, "on_the_dopant_percent": 1.2}, "valence_edge": {"shift_eV": -0.003, "weight_kept_percent": 98, "on_the_dopant_percent": 0.1}, "conduction_band_at_the_level_that_one_electron_for_each_dopant_would_reach": {"slope_over_the_undoped_band's": 0.98, "at_each_pair_of_k_points": [1.01, 1.01, 0.97, 0.98], "with_only_the_seven_nearest_put_down_to_the_array": 0.98, "with_the_array's_own_slowing": 0.94, "weight_kept_percent": 90, "on_the_dopant_percent": 2.4, "mostly_in_its_shell": "s", "on_the_replaced_atom_when_undoped_percent": 1.0}, "scattering_potential_for_electrons_eV_ang3": 200.0}, "TASK, a meta-GGA made for band gaps": {"k_mesh": "3×3×3, through Γ", "spin": "It was run without spin.", "outcome": "It gives no free carriers.", "gap_change_eV": -0.084, "conduction_edge": {"shift_eV": -0.084, "weight_kept_percent": 96, "on_the_dopant_percent": 1.7}, "valence_edge": {"shift_eV": 0.0, "weight_kept_percent": 98, "on_the_dopant_percent": 0.1}, "conduction_band_at_the_level_that_one_electron_for_each_dopant_would_reach": {"slope_over_the_undoped_band's": 0.99, "at_each_pair_of_k_points": [1.01, 1.0, 0.98, 0.99], "with_only_the_seven_nearest_put_down_to_the_array": 0.99, "with_the_array's_own_slowing": 0.96, "weight_kept_percent": 92, "on_the_dopant_percent": 2.5, "mostly_in_its_shell": "s", "on_the_replaced_atom_when_undoped_percent": 0.9}, "scattering_potential_for_electrons_eV_ang3": 230.0}, "LAK, a meta-GGA made for gaps and bonding": {"k_mesh": "3×3×3, through Γ", "spin": "It was run without spin.", "outcome": "It gives no free carriers.", "gap_change_eV": -0.079, "conduction_edge": {"shift_eV": -0.079, "weight_kept_percent": 95, "on_the_dopant_percent": 1.5}, "valence_edge": {"shift_eV": 0.001, "weight_kept_percent": 98, "on_the_dopant_percent": 0.1}, "gap_between_the_cell's_filled_and_empty_bands_at_the_k_points_run_eV": 0.509, "conduction_band_at_the_level_that_one_electron_for_each_dopant_would_reach": {"slope_over_the_undoped_band's": 0.98, "at_each_pair_of_k_points": [1.02, 1.01, 0.95, 0.97], "with_only_the_seven_nearest_put_down_to_the_array": 0.97, "with_the_array's_own_slowing": 0.93, "weight_kept_percent": 89, "on_the_dopant_percent": 2.8, "mostly_in_its_shell": "s", "on_the_replaced_atom_when_undoped_percent": 0.9}, "scattering_potential_for_electrons_eV_ang3": 230.0}, "no_result": {"HSE06": "It wasn't run in this cell."}}, "run_times": ["PBEsol relaxation of a doped cell in VASP, 6 runs (64 atoms): 360 to 695 s each on 8 vCPUs (AMD EPYC, Intel Xeon).", "r²SCAN relaxation of a doped cell in VASP (64 atoms): 609 s on 16 vCPUs (Intel Xeon).", "r²SCAN relaxation of a doped cell in VASP, 2 runs (64 to 128 atoms): 2,342 to 3,535 s each on 32 vCPUs (AMD EPYC).", "r²SCAN bands of the doped cell in VASP (128 atoms): 3,562 s on 32 vCPUs (AMD EPYC).", "r²SCAN bands of the undoped cell in VASP (128 atoms): 3,696 s on 32 vCPUs (AMD EPYC).", "TASK bands of the doped cell in VASP (128 atoms): 3,513 s on 32 vCPUs (AMD EPYC).", "TASK bands of the undoped cell in VASP (128 atoms): 4,519 s on 32 vCPUs (AMD EPYC).", "LAK bands of the doped cell in VASP (128 atoms): 3,781 s on 32 vCPUs (AMD EPYC).", "LAK bands of the undoped cell in VASP (128 atoms): 5,405 s on 32 vCPUs (AMD EPYC).", "r²SCAN stress of the doped cell in VASP (128 atoms): 2,058 s on 32 vCPUs (AMD EPYC).", "r²SCAN stress of the undoped cell in VASP (128 atoms): 3,291 s on 32 vCPUs (AMD EPYC)."]}